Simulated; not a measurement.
{"formula": "MgS", "space_group": "Fm-3m", "property": "band gap's change with temperature", "method": {"name": "the non-adiabatic theory of Allen, Heine and Cardona, with r²SCAN's electrons and harmonic phonons from displaced atoms in a supercell, and a learned potential's thermal expansion", "program": "VASP 6.6.1, with our DFT code for the Born charges, the electronic permittivity and the expansion's effect on the gap; UPET 0.3.1 for the learned potentials; phonopy 4.13.0 to test the phonons; and our own scripts for the force constants, the longest polar waves, Fröhlich's estimate and the expansion", "known_error": "In our tests on tetrahedral group IV, III–V and II–VI semiconductors, 12 slopes near 300 K were typically 12% off measurement, mostly too gentle, and 15 zero-point shifts 40% off (most against the values in Miglio et al., arXiv:2011.12765), mostly too large in size, but other crystals may err far more: in LiH the method missed nearly all of the gap's measured fall from 0 to 300 K."}, "notes": ["Each shift, and each change of the cell, is from the static crystal, whose atoms are at rest. A band edge's shift is positive upward in energy. The edges' wave vectors are the ground state's, and a real or warm crystal may order its valleys otherwise. Excitons, spin–orbit coupling and the phonons' anharmonicity are left out.", "The thermal expansion is by the quasi-harmonic approximation to first order, in the learned potential PET-OMAD, on a structure that the potential relaxed and DFT didn't. Its strains are put on the cell that is given, and DFT gives their effect on the gap.", "Such potentials' expansions are typically 10 to 20% off measurement, and sometimes far more.", "The phonons were calculated in one supercell, of 54 atoms and with one wave vector for its electrons, and interpolated to a mesh of 32×32×32, with a correction for longer polar waves.", "A broadening of the levels by 20 meV leaves the polar phonons' part of the slope unsure by about 20%, and usually too steep.", "Fröhlich's binding, αħω, is what the field of the polar phonons alone would give a carrier at its band edge, and is only for comparison. Its mass is the square of the mean of √m over directions and over the edge's bands, a polar phonon's energy from the edge.", "The gap at 300 K is the ground state's gap plus the shift, so it has that gap's error.", "The remaining notes are on the crystal's structure and ground state.", "The gap in r²SCAN is typically 20 to 30% too narrow, by our tests."], "caution": "The crystal's structure or ground state is in some doubt; see the notes after the results.", "structure": {"cell": {"a": 5.204}, "sites": [["Mg", "4a", 0, 0, 0], ["S", "4b", 0.5, 0.5, 0.5]], "relaxed_in": "r²SCAN", "starting_structure": "a measured one from the Crystallography Open Database"}, "values": {"slope_at_300_K_meV_per_K": -0.49, "zero_point_shift_meV": -215, "shift_at_300_K_meV": -294, "change_from_0_to_300_K_meV": -79, "band_gap_at_300_K_in_r²SCAN_eV": 3.17, "by_vibrations_at_a_fixed_lattice": {"slope_at_300_K_meV_per_K": -0.37, "zero_point_shift_meV": -193, "shift_at_300_K_meV": -250}, "by_thermal_expansion": {"slope_at_300_K_meV_per_K": -0.12, "zero_point_shift_meV": -22, "shift_at_300_K_meV": -45}, "valence_edge_at_a_fixed_lattice": {"at": "Γ", "slope_at_300_K_meV_per_K": 0.31, "zero_point_shift_meV": 133, "shift_at_300_K_meV": 183}, "conduction_edge_at_a_fixed_lattice": {"at": "X", "slope_at_300_K_meV_per_K": -0.07, "zero_point_shift_meV": -60, "shift_at_300_K_meV": -67}, "frohlich_coupling": {"hole": 2.4, "electron": 1.3}, "frohlich_binding_meV": {"hole": 121, "electron": 67}, "frohlich_mass_m_e": {"hole": 1.1, "electron": 0.35}, "mean_electronic_permittivity": 4.9, "mean_static_permittivity": 14.8, "mean_polar_phonon_meV": 50, "mean_phonon_meV": 28, "rms_displacement_along_one_axis_pm": {"Mg": {"0 K": 5.9, "300 K": 9.7}, "S": {"0 K": 5.1, "300 K": 8.4}}, "volume_change_in_a_learned_potential_percent": {"0 K": 1.03, "300 K": 2.11}}, "measured": ["Measured: electronic permittivity 5.11 (rock-salt).", "Measured: static permittivity 11 (rock salt)."], "ground_state": {"method": "r²SCAN", "program": "our DFT code", "energy_above_hull_meV_per_atom": 0, "band_gap_eV": 3.46, "magnetic_order": "none"}, "notes_on_the_results": {"notes": ["A second learned potential, PET-MAD, gives its own expansion, likewise of a structure that it relaxed, which moves the gap by −17 meV at 0 K and −34 meV at 300 K, with a slope of −0.093 meV/K.", "Halving that mesh moves the shifts at 0 and 300 K by 13 and 6 meV, and the slope by 0.05 meV/K.", "In VASP's runs for the vibrations, the gap between the wave vectors of the ground state's edges is 3.43 eV before any shift.", "The remaining notes are on the crystal's structure and ground state.", "Learned potentials relaxed some other structures of this formula and put them higher, and DFT didn't calculate them, so one may still be lower."]}, "run_times": {"this_property": ["Our DFT code, r²SCAN single point, 8 runs (2 atoms): from 1 s (6×6×6 k-mesh) to 1 s (1,024 k-points) on 4 vCPUs, summing to 8 s.", "Our DFT code, r²SCAN DFPT permittivity and Born charges with their ground state (2 atoms, 6×6×6 k-mesh, 6×6×6 k-mesh for the field's response in a reduced basis): 7 s on 4 vCPUs (AMD EPYC).", "The learned potential PET-OMAD, relaxation, and quasi-harmonic phonons in supercells (2-atom unit cell): 36 s on 4 vCPUs (AMD EPYC).", "Our DFT code, r²SCAN single point with band energies, 7 runs (2 atoms, 6×6×6 k-mesh, bands at 29 k-points): 1 s each on 4 vCPUs (AMD EPYC), summing to 7 s.", "The learned potential PET-MAD, relaxation, and quasi-harmonic phonons in supercells (2-atom unit cell): 46 s on 4 vCPUs (AMD EPYC)."]}}